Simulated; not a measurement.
{"formula": "TiTa4Mn5", "space_group": "P4/mmm", "property": "relaxed structure and formation energy", "method": {"name": "r²SCAN", "program": "our DFT code", "known_error": "On magnetic metals in our tests, it missed measured formation enthalpies by 0.08 eV per atom and volumes by 2% on average. Its competing phases and elements may have used any of our builds. Put on one zero, their energies agreed within 0.13 meV per atom in nine of ten, but about one magnetic run in fifty ended in another state."}, "notes": ["A learned potential took the relaxation's first steps, and DFT finished it. No distortion of lower symmetry was looked for, except any that an order of spins or orbitals brings, so the crystal may be unstable against one.", "The values with spin–orbit coupling rest on a further run, with no atom moved and the spins started along c. All the others leave it out. In our tests on six compounds, our DFT code and VASP differed by 0.01 eV per atom on average in the coupling's effect on the formation energy.", "The hull is built from a list of measured and predicted phases of these elements, in the same method. Most of those were relaxed by a learned potential and then loosely by DFT, which in a few left the potential's cell as it was.", "In our tests the cohesive energies of 22 transition metals missed by 0.4 eV per atom on average, and a compound carries its elements' errors in proportion.", "The states at the Fermi level are averaged over about 0.1 eV.", "A label such as Ta1 counts that element's sites, in the structure's order.", "The formation energy is relative to ω-Ti (lower in r²SCAN than its usual form), bcc Ta and antiferromagnetic δ-Mn (lower in r²SCAN than its usual form).", "Our list of phases has no other structure of this formula, so none was compared."], "caution": "Some of these results are doubtful; see the notes after them.", "values": {"formation_energy_eV_per_atom": -0.123, "energy_above_hull_meV_per_atom": 11, "cohesive_energy_eV_per_atom": 5.39, "band_gap_eV": 0.0, "states_at_fermi_level_per_eV_per_atom": 0.49, "unenhanced_sommerfeld_coefficient_mJ_per_K2_per_mol_of_atoms": 1.16, "density_g_per_cm3": 12.49, "volume_Å3_per_atom": 13.91, "magnetic_order": "ferrimagnetic", "kind_of_order_is_decided_in_this_method": false, "net_moment_μB_per_formula_unit": 0.28, "formation_energy_with_spin_orbit_eV_per_atom": -0.134, "band_gap_with_spin_orbit_eV": 0.0, "dimensions_of_bonding": 3, "is_polar": false, "nearest_neighbours_Å": {"Ta–Mn": 2.6, "Ti–Mn": 2.62}, "neighbours": {"Ti": "8 Mn at 2.62 Å, 2 Ta at 2.97 Å and 4 Ti at 3.03 Å", "Ta1": "8 Mn (4 at 2.60 and 4 at 2.65 Å), 1 Ti at 2.97 Å and 5 Ta (4 at 3.03 and 1 at 3.06 Å)", "Ta2": "8 Mn (4 at 2.62 and 4 at 2.63 Å) and 6 Ta (4 at 3.03 and 2 at 3.06 Å)", "Mn1": "8 Ta at 2.63 Å and 6 Mn at 3.03 Å", "Mn2": "4 Ta at 2.60 Å, 4 Ti at 2.62 Å and 6 Mn (1 at 3.00 and 5 at 3.03 Å)", "Mn3": "8 Ta (4 at 2.62 and 4 at 2.65 Å) and 6 Mn at 3.03 Å"}, "lowest_mixture_of_other_formulas": [{"formula": "TiTa5Mn6", "space_group": "Cmmm", "share_of_atoms": 0.947, "formation_energy_eV_per_atom": -0.135, "structure_is_from": "Alexandria"}, {"formula": "Ti4TaMn5", "space_group": "P4/mmm", "share_of_atoms": 0.053, "formation_energy_eV_per_atom": -0.123, "structure_is_from": "Alexandria"}], "energy_above_that_mixture_meV_per_atom": 11}, "structure": {"cell": {"a": 3.032, "c": 15.131}, "sites": [["Ti", "1a", 0, 0, 0], ["Ta", "2g", 0, 0, 0.1964], ["Ta", "2g", 0, 0, 0.3989], ["Mn", "1d", 0.5, 0.5, 0.5], ["Mn", "2h", 0.5, 0.5, 0.0993], ["Mn", "2h", 0.5, 0.5, 0.2995]], "relaxed_in": "r²SCAN", "before_relaxation": {"source": "a calculated one from the Open Quantum Materials Database", "space_group": "P4/mmm", "cell": {"a": 3.04, "c": 15.167}, "sites": [["Ti", "1a", 0, 0, 0], ["Ta", "2g", 0, 0, 0.1961], ["Ta", "2g", 0, 0, 0.3988], ["Mn", "1d", 0.5, 0.5, 0.5], ["Mn", "2h", 0.5, 0.5, 0.0986], ["Mn", "2h", 0.5, 0.5, 0.2993]]}}, "notes_on_the_results": {"notes": ["The relaxed crystal is itself among the listed phases, one from OQMD.", "The magnetic order is undecided, since the lowest states are too close to rank with confidence. DFT often gives a metal weak moments that the real one lacks, so this one's may not be real."]}, "run_times": {"relaxation_and_ground_state": ["The learned potential PET-OMat, first guess at the structure, which DFT may not use (10 atoms): 6 s on 4 vCPUs (AMD EPYC).", "Our DFT code, r²SCAN single point, 13 runs: from 10 s (10 atoms, 256 k-points, light settings) to 31 s (20 atoms, 128 k-points, spin-polarised, light settings) on 4 vCPUs (AMD EPYC), summing to 4.8 min.", "Our DFT code, r²SCAN single point, 6 runs (spin-polarised): from 13 s (10 atoms, 676 k-points) to 39 s (20 atoms, 338 k-points) on 16 vCPUs (AMD EPYC), summing to 2.0 min.", "Our DFT code, r²SCAN relaxation (10 atoms, 288 k-points, 5 steps): 21 s on 4 vCPUs (AMD EPYC).", "Our DFT code, r²SCAN relaxation, 7 runs: from 11 s (10 atoms, 676 k-points, 4 steps) to 86 s (20 atoms, 338 k-points, spin-polarised, 5 steps) on 16 vCPUs (AMD EPYC), summing to 3.9 min.", "Our DFT code, r²SCAN single point, 6 runs (spin-polarised, light settings): from 46 s (10 atoms, 256 k-points) to 1.9 min (20 atoms, 128 k-points) on 4 vCPUs (AMD EPYC), summing to 8.3 min.", "Our DFT code, r²SCAN single point, 3 runs (20 atoms, 128 k-points, spin-polarised, light settings): 50 s to 1.7 min each on 16 vCPUs (AMD EPYC), summing to 3.4 min.", "Our DFT code, r²SCAN single point with band energies (10 atoms, 676 k-points, bands at 162 k-points, spin-polarised): 27 s on 16 vCPUs (AMD EPYC).", "Our DFT code, r²SCAN single point with density of states, 2 runs (10 atoms, 162 k-points, 1,296-point k-mesh for the density of states, spin-polarised): 17 to 19 s each on 16 vCPUs (AMD EPYC).", "Our DFT code, r²SCAN+SOC single point with density of states (10 atoms, 162 k-points, 1,296-point k-mesh for the density of states): 45 s on 16 vCPUs (AMD EPYC).", "Together these used 3.9 vCPU-hours."]}}